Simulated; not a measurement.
{"material": "Pd₃Sn on CdTe(001)", "family": "metallic compounds on III–V and II–VI semiconductors", "design": {"semiconductor": "CdTe", "face": "(001)", "contact": "Pd3Sn"}, "name": "Pd₃Sn on CdTe(001)", "semiconductor": "CdTe", "semiconductor_face": "(001)", "contact": "Pd3Sn", "contact_structure": "relaxed from COD 9004160", "contact_space_group": "Pm-3m", "spin": "none, so any magnetic order is left out", "terminating_element": null, "segregated_element": null, "method": "Periodic cells of alternating semiconductor and contact, each with two interfaces and its own orientation of the contact, which takes the strain. The learned potential PET-MAD chose each cell's endings and arrangement. Our DFT code then relaxed all but the semiconductor's middle in r²SCAN (PAW, 480 eV). A barrier joins r²SCAN's Fermi level to the bulk's HSE06 band edges through the electrostatic potential in that middle, with spin–orbit coupling in the valence edge. It and the interface energy are means of the cell's two interfaces. The interface energy is against the bulk semiconductor and the strained contact, whose strain energy is the learned potential's, at the chemical potentials given, which are in the middle of any range that is left free, and against the pure element for any added atoms. That with no reservoir has each cell at the potentials that favour it least, of those that the two crystals allow. A relaxation has settled once its forces are under 0.12 eV/Å and the next step promises under 0.03 eV, or once they are under 0.35 eV/Å and two steps have gained under 0.03 eV.", "check_against_measurements": {"summary": "This method failed its comparison with measurements on such contacts. Against 47 published barriers of cleanly laid contacts on III–V crystals, nearly all pure metals and two on an antimony-covered face, it was 0.30 eV off (root mean square), and 0.19 eV too low on average. The difference between two contacts on one crystal was 0.22 eV off, which is worse than the 0.17 eV of predicting none, though the difference between two semiconductors under one metal did beat that. These compounds, the ordered alloys and interface energies are unchecked. So these values are this method's, and aren't known to be a real contact's.", "properties": {}}, "notes": ["with one cell, the barrier is that of the arrangement found, and another search could give a different one", "every interface is clean and at 0 K; the search lets the outer 3 to 4 Å of each crystal mix, which for a reactive metal can take up most or all of the contact, as that may be only 11 Å thick", "the search is short and can miss the lowest arrangement, and the barriers have no image lowering or band bending", "the k-mesh is shifted to leave out the zone's centre, so states at a band's very edge aren't sampled; a negative barrier means that the Fermi level lies in the band, and its size is rough", "VASP supplied the band edges' small steps from the k-mesh to the true extrema, and the spin–orbit shift", "the comparison with measurements above has no II–VI crystal; in a separate one, electron barriers on ZnS, ZnTe and CdTe were nearly 0.4 eV too low"], "caution": "Some of these results are doubtful; see the notes after them.", "electron_barrier_eV": 0.45, "hole_barrier_eV": 0.8, "hse06_band_gap_eV": 1.24, "interface_energy_J_per_m2": 0.49, "interface_energy_with_no_reservoir_J_per_m2": 1.09, "values_are": "means over the cells", "cells_without_a_result": 0, "barrier_standard_error_eV": 0.16, "barrier_standard_error_is": "from the difference between a cell's two interfaces", "chemical_potentials_against_the_elements_eV": {"Cd": -0.57, "Te": -0.57, "Pd": -0.36, "Sn": -1.08}, "cells": [{"contact_face": "(100)", "contact_strains_percent": [3.7, 3.7], "area_angstrom2": 86.1, "formula": "Cd27Pd55Sn15Te32", "electron_barrier_eV": 0.45, "hole_barrier_eV": 0.8, "interface_energy_J_per_m2": 0.49, "rough_electron_barriers_at_the_semiconductors_upper_and_lower_faces_from_the_field_in_its_middle_eV": [0.29, 0.61], "k_mesh": [4, 4, 1], "largest_force_eV_per_angstrom": 0.035, "relaxation_settled": true, "thickest_mixed_layer_angstrom": 0.0, "contact_atoms": 70, "contact_atoms_over_3.6_angstrom_from_the_semiconductors": 43, "structure_from_the_learned_potential": {"lattice_angstrom": [[9.278, 0.0, 0.0], [0.0, 9.278, 0.0], [-2.769, 4.028, 37.69]], "species": ["Pd", "Pd", "Pd", "Pd", "Pd", "Sn", "Sn", "Sn", "Sn", "Sn", "Pd", "Pd", "Pd", "Pd", "Pd", "Pd", "Pd", "Pd", "Pd", "Pd", "Te", "Te", "Te", "Te", "Cd", "Cd", "Cd", "Te", "Te", "Te", "Te", "Cd", "Cd", "Cd", "Cd", "Te", "Te", "Te", "Te", "Cd", "Cd", "Cd", "Cd", "Te", "Te", "Te", "Te", "Cd", "Cd", "Cd", "Cd", "Te", "Te", "Te", "Te", "Cd", "Cd", "Cd", "Cd", "Te", "Te", "Te", "Te", "Cd", "Cd", "Cd", "Cd", "Te", "Te", "Te", "Te", "Cd", "Cd", "Cd", "Cd", "Te", "Te", "Te", "Te", "Pd", "Pd", "Pd", "Pd", "Pd", "Pd", "Pd", "Pd", "Pd", "Pd", "Sn", "Sn", "Sn", "Sn", "Sn", "Pd", "Pd", "Pd", "Pd", "Pd", "Pd", "Pd", "Pd", "Pd", "Pd", "Pd", "Pd", "Pd", "Pd", "Pd", "Pd", "Pd", "Pd", "Pd", "Pd", "Sn", "Sn", "Sn", "Sn", "Sn", "Pd", "Pd", "Pd", "Pd", "Pd", "Pd", "Pd", "Pd", "Pd", "Pd"], "cartesian_positions_angstrom": [[4.718, 1.794, -15.057], [6.56, 7.386, -15.039], [1.017, 9.214, -15.034], [8.439, 3.683, -15.031], [2.848, 5.533, -15.032], [7.484, 0.88, -15.008], [5.634, 4.582, -15.008], [1.942, 2.729, -15.003], [9.37, 6.445, -15.006], [3.793, 8.309, -14.999], [8.428, 8.312, -13.164], [7.474, 5.54, -13.175], [6.525, 2.712, -13.162], [2.914, 0.908, -13.152], [3.813, 3.618, -13.162], [5.628, 9.263, -13.133], [9.335, 1.822, -13.15], [1.954, 7.363, -13.125], [0.995, 4.569, -13.138], [4.717, 6.447, -13.127], [1.056, 9.269, -11.559], [8.328, 3.68, -11.545], [6.573, 7.432, -11.51], [2.885, 5.421, -11.496], [4.723, 1.792, -11.254], [4.375, 4.903, -8.931], [0.118, 9.157, -8.711], [4.671, 2.26, -8.365], [0.037, 2.514, -8.214], [9.253, 6.539, -8.21], [4.609, 7.459, -8.146], [7.027, 2.319, -6.558], [6.945, 6.952, -6.579], [2.315, 2.306, -6.553], [2.278, 6.956, -6.565], [6.959, 4.639, -4.92], [6.959, 9.278, -4.92], [2.32, 4.639, -4.92], [2.32, 9.278, -4.92], [0.0, 0.0, -3.28], [0.0, 4.639, -3.28], [4.639, 0.0, -3.28], [4.639, 4.639, -3.28], [0.0, 2.32, -1.64], [0.0, 6.959, -1.64], [4.639, 2.32, -1.64], [4.639, 6.959, -1.64], [2.32, 6.959, 0.0], [2.32, 2.32, 0.0], [6.959, 6.959, 0.0], [6.959, 2.32, 0.0], [2.32, 9.278, 1.64], [2.32, 4.639, 1.64], [6.959, 9.278, 1.64], [6.959, 4.639, 1.64], [4.639, 4.639, 3.28], [4.639, 0.0, 3.28], [9.278, 4.639, 3.28], [9.278, 0.0, 3.28], [4.639, 6.959, 4.92], [4.639, 2.32, 4.92], [9.278, 6.959, 4.92], [9.278, 2.32, 4.92], [6.967, 2.45, 6.53], [6.939, 6.95, 6.58], [2.337, 2.218, 6.537], [2.336, 6.818, 6.562], [1.813, 4.51, 8.112], [2.814, 9.157, 8.122], [6.807, 0.163, 8.261], [6.925, 4.665, 8.4], [0.205, 0.017, 8.611], [4.304, 4.233, 9.164], [6.605, 1.207, 11.039], [7.615, 4.189, 11.227], [3.742, 2.242, 11.324], [5.598, 7.424, 11.445], [1.88, 5.879, 11.584], [0.223, 0.224, 11.56], [5.682, 3.074, 12.984], [4.738, 0.266, 12.981], [8.42, 2.174, 12.989], [7.487, 8.59, 13.037], [2.874, 3.979, 13.149], [1.988, 1.236, 13.198], [9.342, 4.903, 13.204], [6.603, 5.796, 13.224], [3.8, 6.746, 13.219], [1.038, 7.692, 13.288], [6.585, 1.215, 14.958], [4.743, 4.851, 15.009], [0.986, 3.047, 15.007], [2.936, 8.654, 15.02], [8.418, 6.774, 15.026], [7.484, 3.885, 15.01], [3.887, 2.108, 15.004], [5.662, 7.798, 15.003], [9.284, 0.331, 15.01], [1.983, 5.795, 15.063], [8.438, 2.131, 16.979], [4.742, 0.276, 16.969], [1.03, 7.709, 16.864], [6.577, 5.841, 16.866], [2.87, 3.953, 16.924], [7.52, 8.628, 16.936], [3.828, 6.763, 16.91], [9.348, 4.911, 16.908], [5.653, 3.046, 16.971], [1.948, 1.2, 16.882], [9.402, 0.254, 18.836], [5.677, 7.668, 18.845], [1.943, 5.856, 18.815], [7.496, 4.02, 18.846], [3.777, 2.112, 18.853], [6.589, 1.189, 18.865], [2.868, 8.613, 18.838], [8.444, 6.761, 18.832], [4.732, 4.915, 18.844], [1.026, 3.05, 18.841], [8.445, 2.128, 20.736], [4.731, 0.268, 20.762], [1.015, 7.69, 20.762], [6.585, 5.834, 20.794], [2.874, 3.989, 20.734], [7.524, 8.617, 20.753], [3.805, 6.773, 20.755], [9.37, 4.907, 20.742], [5.655, 3.05, 20.763], [1.941, 1.198, 20.779]]}, "structure_relaxed_in_r2scan": {"lattice_angstrom": [[9.278, 0.0, 0.0], [0.0, 9.278, 0.0], [-2.769, 4.023, 37.706]], "species": ["Pd", "Pd", "Pd", "Pd", "Pd", "Sn", "Sn", "Sn", "Sn", "Sn", "Pd", "Pd", "Pd", "Pd", "Pd", "Pd", "Pd", "Pd", "Pd", "Pd", "Te", "Te", "Te", "Te", "Cd", "Cd", "Cd", "Te", "Te", "Te", "Te", "Cd", "Cd", "Cd", "Cd", "Te", "Te", "Te", "Te", "Cd", "Cd", "Cd", "Cd", "Te", "Te", "Te", "Te", "Cd", "Cd", "Cd", "Cd", "Te", "Te", "Te", "Te", "Cd", "Cd", "Cd", "Cd", "Te", "Te", "Te", "Te", "Cd", "Cd", "Cd", "Cd", "Te", "Te", "Te", "Te", "Cd", "Cd", "Cd", "Cd", "Te", "Te", "Te", "Te", "Pd", "Pd", "Pd", "Pd", "Pd", "Pd", "Pd", "Pd", "Pd", "Pd", "Sn", "Sn", "Sn", "Sn", "Sn", "Pd", "Pd", "Pd", "Pd", "Pd", "Pd", "Pd", "Pd", "Pd", "Pd", "Pd", "Pd", "Pd", "Pd", "Pd", "Pd", "Pd", "Pd", "Pd", "Pd", "Sn", "Sn", "Sn", "Sn", "Sn", "Pd", "Pd", "Pd", "Pd", "Pd", "Pd", "Pd", "Pd", "Pd", "Pd"], "cartesian_positions_angstrom": [[4.713, 1.797, -15.066], [6.554, 7.394, -15.05], [1.021, 9.228, -15.049], [8.437, 3.68, -15.046], [2.846, 5.541, -15.039], [7.472, 0.891, -15.04], [5.634, 4.582, -15.038], [1.947, 2.732, -15.037], [9.371, 6.45, -15.024], [3.796, 8.327, -15.031], [8.431, 8.318, -13.167], [7.479, 5.54, -13.175], [6.522, 2.719, -13.178], [2.918, 0.921, -13.162], [3.811, 3.629, -13.177], [5.626, 9.271, -13.148], [9.333, 1.828, -13.147], [1.959, 7.379, -13.133], [0.999, 4.569, -13.138], [4.72, 6.445, -13.118], [1.062, 9.276, -11.566], [8.337, 3.682, -11.554], [6.579, 7.435, -11.526], [2.866, 5.446, -11.512], [4.725, 1.804, -11.264], [4.377, 4.872, -8.976], [0.109, 9.165, -8.74], [4.661, 2.229, -8.356], [0.031, 2.527, -8.208], [9.253, 6.542, -8.215], [4.612, 7.418, -8.136], [7.026, 2.321, -6.565], [6.954, 6.951, -6.586], [2.298, 2.308, -6.555], [2.273, 6.953, -6.575], [6.959, 4.639, -4.92], [6.959, 9.278, -4.92], [2.32, 4.639, -4.92], [2.32, 9.278, -4.92], [0.0, 0.0, -3.28], [0.0, 4.639, -3.28], [4.639, 0.0, -3.28], [4.639, 4.639, -3.28], [0.0, 2.32, -1.64], [0.0, 6.959, -1.64], [4.639, 2.32, -1.64], [4.639, 6.959, -1.64], [2.32, 6.959, 0.0], [2.32, 2.32, 0.0], [6.959, 6.959, 0.0], [6.959, 2.32, 0.0], [2.32, 9.278, 1.64], [2.32, 4.639, 1.64], [6.959, 9.278, 1.64], [6.959, 4.639, 1.64], [4.639, 4.639, 3.28], [4.639, 0.0, 3.28], [9.278, 4.639, 3.28], [9.278, 0.0, 3.28], [4.639, 6.959, 4.92], [4.639, 2.32, 4.92], [9.278, 6.959, 4.92], [9.278, 2.32, 4.92], [6.962, 2.428, 6.541], [6.936, 6.955, 6.585], [2.338, 2.217, 6.548], [2.335, 6.833, 6.569], [1.87, 4.517, 8.118], [2.799, 9.166, 8.13], [6.781, 0.136, 8.244], [6.963, 4.656, 8.392], [0.182, 0.016, 8.618], [4.344, 4.256, 9.224], [6.591, 1.201, 11.07], [7.574, 4.205, 11.252], [3.743, 2.218, 11.337], [5.632, 7.445, 11.466], [1.864, 5.866, 11.59], [0.205, 0.25, 11.551], [5.664, 3.062, 13.006], [4.722, 0.263, 13.0], [8.429, 2.189, 12.989], [7.492, 8.589, 13.041], [2.882, 3.985, 13.134], [1.982, 1.243, 13.2], [9.33, 4.91, 13.212], [6.6, 5.793, 13.254], [3.798, 6.757, 13.199], [1.034, 7.706, 13.27], [6.578, 1.22, 14.983], [4.739, 4.854, 15.031], [0.981, 3.056, 15.03], [2.934, 8.654, 15.035], [8.421, 6.773, 15.051], [7.486, 3.877, 15.019], [3.876, 2.117, 15.013], [5.667, 7.79, 15.02], [9.278, 0.341, 15.013], [1.975, 5.801, 15.065], [8.44, 2.133, 16.99], [4.741, 0.278, 16.964], [1.026, 7.72, 16.862], [6.575, 5.831, 16.878], [2.87, 3.953, 16.93], [7.522, 8.63, 16.941], [3.828, 6.77, 16.906], [9.342, 4.912, 16.92], [5.652, 3.04, 16.973], [1.949, 1.199, 16.884], [9.404, 0.255, 18.842], [5.676, 7.672, 18.848], [1.944, 5.867, 18.803], [7.489, 4.013, 18.853], [3.777, 2.104, 18.86], [6.587, 1.194, 18.861], [2.866, 8.621, 18.843], [8.442, 6.765, 18.836], [4.733, 4.919, 18.844], [1.027, 3.048, 18.843], [8.444, 2.128, 20.744], [4.734, 0.268, 20.771], [1.007, 7.683, 20.767], [6.584, 5.834, 20.793], [2.883, 3.997, 20.723], [7.521, 8.623, 20.758], [3.797, 6.779, 20.75], [9.379, 4.898, 20.729], [5.655, 3.045, 20.772], [1.938, 1.197, 20.787]]}}], "notes_on_the_results": {"notes": ["in cell 1 the two interfaces together are rich in the semiconductor's anions, as the search could choose among a face's endings and add atoms; a real contact with fewer to draw on could have another barrier", "the search could add or remove atoms at the chemical potentials given, as if from a reservoir, and the interface energy includes what that gained; had the two crystals been their only source, with pure elements left over, the same cells would give 1.09 J/m², or less if those elements reacted in turn", "the calculated gap is 0.2 to 0.4 eV narrower than the measured one"]}, "run_times": ["structure search with the learned potential PET-MAD (129 atoms): 839 s on 16 vCPUs (AMD EPYC).", "r²SCAN relaxation in our DFT code (129 atoms): 240 s on 16 vCPUs (AMD EPYC).", "r²SCAN single point in our DFT code (129 atoms): 499 s on 60 vCPUs (AMD EPYC)."]}